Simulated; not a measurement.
{"step": "H2* → 2 H*", "face": "Cu(111)", "about": "Part of a network of reactions for the thermal atomic layer deposition of Cu on itself. The slab was cut from the crystal at rev-vdW-DF2's lattice (a = 3.608 Å), and is 6.2 Å thick, with its lowest 50% of atoms held. In rev-vdW-DF2's tests of this slab with Cl, CO and an adatom, a finer k-mesh than the energies' moved an energy of adsorption by up to 0.02 eV (1.4%), a wider cell (where the site was the same) by 0.03 eV (2.2%), and more held layers by 0.04 eV (3.0%), where the percentages are of those energies' mean size.", "method": "Plane-wave PAW DFT in our DFT code. rev-vdW-DF2 made the structures and vibrations, from starts that learned potentials proposed, and r²SCAN+rVV10, optB88-vdW and RPBE are single points on those structures. optB88-vdW is close kin to rev-vdW-DF2, so their agreement shows little, and RPBE has no dispersion, so it binds large fragments too weakly. A star marks what is adsorbed. Each fragment is alone in its cell on a clean face, where a film that grows is crowded and rough. Energies are electronic, with no zero-point energy unless they say so. The slab is Cu64, with its lowest 32 atoms held, in a cell of 0.90 nm² by 20 Å, with a dipole correction. Its k-mesh is 2×2 shifted for structures and 4×4 shifted for energies, which are extrapolated from a Gaussian smearing of 0.2 eV. Each energy had a search for lower electronic states. rev-vdW-DF2's also tested for a magnet, and the other methods have spin only where it found one. Wavenumbers are with the slab held still, so by the reduced mass the stretch of a bond to one of its atoms is too low, by up to about half where that atom is much the lighter. Reactants and products are each at their lowest found, and apart, from runs that aren't among those timed here. For a metal complex that any cycle doses, a whole silane, H2, O2, O3 and N2O, that is only among the forms in which it lands from the gas. Free molecules and solids were relaxed in rev-vdW-DF2 too, in cells and meshes of their own, and each method has one cutoff for them and the slab. Atoms count as bonded within 1.22 times the sum of their covalent radii plus 0.1 Å, and hollows of different stacking aren't told apart.", "search": "The learned potential PET-MAD began 18 scans and 40 guesses with the bonds half made, and refined the lowest, which it also tried at 24 other places. Another learned potential climbed from 32 copies of the lowest tops. DFT tried 1 of the lowest paths, and a lower one may exist. Moves between sites and conformers are taken to be faster than the step. One calculator jumped between all these structures, which is the likely cause of any warning on its trajectory's energy.", "known_errors": ["Against 15 barriers of small molecules on Ru, Rh, Ir and NiAl, derived from measurements (three are those of functionals that match molecular beams, one of them RPBE), the mean absolute error was 0.41 eV (46% of the mean size) in rev-vdW-DF2, 0.50 (55%) in r²SCAN+rVV10, 0.35 (39%) in optB88-vdW and 0.16 (18%) in RPBE. On average rev-vdW-DF2 put the 7 from the gas 0.56 eV (77%) too low, the 5 splittings on the surface 0.29 eV (31%) too low and the 3 recombinations 0.28 eV (22%) too high. In rev-vdW-DF2, 29 differences between them of over 0.2 eV (0.87 on average) were 58% off, and 86% had the right sign. So rev-vdW-DF2 missed our pass mark (0.2 eV and 25%, with differences under 50% off and 85% right in sign). RPBE met it. Trends between faces are barely tested. No measured case had a halogen, a precursor or a large ligand, or was on Mo or a silicide.", "A random 162 steps were searched again on PET-MAD alone, about three times as hard and from another seed. In rev-vdW-DF2 its top was over 0.1 eV lower (about 14% of a typical barrier) in 24, and that much higher in 11. Only 10 of the lower ones were converged saddles that lead to the products, and those were at most 0.5 eV lower.", "As a test of the program alone, VASP made r²SCAN+rVV10 single points on the same structures for 1099 steps of smaller fragments without spin. Its barriers differed from our DFT code's by a mean 0.004 eV (0.6% of their mean size), and by at most 0.03."], "outcome": "The top is a saddle that was converged on DFT's forces, with a negative curvature along its mode. DFT relaxations from its two sides gave the structures before and after it. Those could stop at 0.05 eV/Å, so either may be a shelf and no true minimum.", "top_above_the_reactants_eV": {"rev-vdW-DF2": 0.55, "r²SCAN+rVV10": 0.33, "optB88-vdW": 0.67, "RPBE": 0.75, "range": "0.42 eV, 73% of their mean size (0.34 eV without RPBE)"}, "top_above_the_free_molecule_eV": {"rev-vdW-DF2": 0.51, "r²SCAN+rVV10": 0.29, "optB88-vdW": 0.62, "RPBE": 0.77, "range": "0.48 eV, 88% of their mean size (0.33 eV without RPBE)", "signs": "agree"}, "reaction_energy_eV": {"rev-vdW-DF2": -0.37, "r²SCAN+rVV10": -0.67, "optB88-vdW": -0.27, "RPBE": -0.19, "range": "0.48 eV, 128% of their mean size (0.40 eV without RPBE)", "signs": "agree"}, "rates": {"about": "By transition-state theory, at kT/h over the highest in free energy of the top and the two sides, with no tunnelling, diffusion or count of equivalent paths. Where two fragments meet, a constant is per site, and is to be multiplied by both coverages. The adsorbate's atoms vibrate harmonically on a rigid slab, with imaginary modes and those under 50 cm⁻¹ raised to that, which understates the entropy of what is loosely bound.", "°C": [200, 300, 400], "forward": {"rev-vdW-DF2_zero_point_change_to_the_top_eV": -0.05, "rev-vdW-DF2_prefactor_over_the_top_at_300_°C_per_s": "9.2e+09", "log10_rate_constant_per_s": {"rev-vdW-DF2": [4.8, 5.6, 6.2], "r²SCAN+rVV10": [7.1, 7.5, 7.7], "optB88-vdW": [3.5, 4.6, 5.3], "RPBE": [2.7, 3.9, 4.7], "range": [4.4, 3.6, 3.0], "range_without_RPBE": [3.6, 2.9, 2.4]}}, "backward": {"rev-vdW-DF2_zero_point_change_to_the_top_eV": -0.09, "rev-vdW-DF2_prefactor_over_the_top_at_300_°C_per_s": "2.6e+13", "log10_rate_constant_per_s": {"rev-vdW-DF2": [4.6, 6.2, 7.4], "r²SCAN+rVV10": [3.6, 5.4, 6.7], "optB88-vdW": [4.3, 6.0, 7.2], "RPBE": [4.3, 6.0, 7.2], "range": [1.0, 0.8, 0.7], "range_without_RPBE": [1.0, 0.8, 0.7]}}, "from_the_gas": {"about": "Of an ideal gas that is trapped at every collision, and then either leaves or takes this step, on 15 sites a nm².", "collisions_per_site_and_s_at_10_Pa": [57000.0, 52000.0, 48000.0], "log10_chance_per_collision": {"rev-vdW-DF2": [-6.4, -5.5, -4.9], "r²SCAN+rVV10": [-4.0, -3.6, -3.2], "optB88-vdW": [-7.6, -6.5, -5.7], "RPBE": [-9.2, -7.8, -6.8], "range": [5.2, 4.2, 3.6], "range_without_RPBE": [3.6, 2.9, 2.5]}}}, "in_rev-vdW-DF2": {"apart": {"H2*": "no bond to the slab", "H*": "H to 3 Cu"}, "along_the_path": {"before": {"eV_against_the_top_on_the_structures_mesh": -0.48, "parting_H1–H2_Å": 0.75, "bonded": "no bond to the slab"}, "top": {"eV_against_the_top_on_the_structures_mesh": 0.0, "parting_H1–H2_Å": 1.0, "bonded": "H to 2 Cu (×2)"}, "after": {"eV_against_the_top_on_the_structures_mesh": -0.56, "parting_H1–H2_Å": 2.01, "bonded": "H to 3 Cu (×2)"}}, "at_the_top": {"bonds_to_the_slab_Å": {"H1–Cu(s)": [1.81, 1.83], "H2–Cu(s)": [1.8, 1.83]}, "own_bonds_Å": {"H1–H2": 1.0}, "bader_charge_e": -0.15, "bader_charges_e": {"H1": -0.08, "H2": -0.07}, "work_function_eV": {"clean": 5.02, "with_it": 4.86}, "d_band_centre_of_the_bonded_atoms_when_clean_eV": -2.44, "largest_move_of_a_slab_atom_Å": 0.05, "wavenumbers_cm-1": "614i 297 340 755 976 1493", "structure_Å": "H1 0.00 0.00 1.20; H2 -0.86 -0.50 1.21; Cu(s) 0.19 -1.37 0.03; Cu(s) -1.10 0.88 0.03"}}, "run_times": ["a search for a fragment's poses with the learned potential PET-MAD (66 atoms): 184 s on 16 vCPUs (AMD EPYC).", "a search for a step's saddles with the learned potential PET-MAD (66 atoms): 550 s on 16 vCPUs (AMD EPYC).", "rev-vdW-DF2 search for a saddle and its ends in our DFT code, with the learned potential PET-MAD choosing the steps, 2 runs (66 atoms): 236 to 1,509 s each on 16 vCPUs (AMD EPYC).", "rev-vdW-DF2 relaxation of a slab in our DFT code (64 atoms): 33 s on 16 vCPUs (AMD EPYC).", "rev-vdW-DF2 single point on a slab in our DFT code, with a search for lower electronic states, 3 runs (64 to 66 atoms): 17 to 555 s each on 16 vCPUs (AMD EPYC, Intel Xeon).", "r²SCAN+rVV10 single point on a slab in our DFT code, with a search for lower electronic states, 2 runs (64 to 66 atoms): 232 to 272 s each on 16 vCPUs (Intel Xeon).", "optB88-vdW single point on a slab in our DFT code, with a search for lower electronic states, 2 runs (64 to 66 atoms): 35 to 69 s each on 16 vCPUs (AMD EPYC, Intel Xeon).", "RPBE single point on a slab in our DFT code, with a search for lower electronic states, 2 runs (64 to 66 atoms): 31 to 48 s each on 16 vCPUs (AMD EPYC, Intel Xeon).", "searches for saddles and their ends with a learned potential, and not DFT (66 atoms): 21 s on one shared H100.", "rev-vdW-DF2 force constants of an adsorbate by finite differences in our DFT code (66 atoms): 174 s on 16 vCPUs (Intel Xeon)."]}